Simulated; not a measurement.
{"formula": "ZnTiTeO6", "space_group": "P-31c", "property": "relaxed structure and formation energy", "method": {"name": "r²SCAN", "program": "dft", "known_error": "On oxides and halides in our tests, it missed measured formation enthalpies by 0.07 eV per atom and volumes by 1% on average. Its competing phases and elements may have used any of our builds. Put on one zero, their energies agreed within 0.13 meV per atom in nine of ten, but about one magnetic run in fifty ended in another state."}, "notes": ["A learned potential took the relaxation's first steps, and DFT finished it. No distortion of lower symmetry was looked for, except any that an order of spins or orbitals brings, so the crystal may be unstable against one.", "The values with spin–orbit coupling rest on a further run, with no atom moved. All the others leave it out.", "The hull is built from a list of measured and predicted phases of these elements, in the same method. Most of those were relaxed by a learned potential and then loosely by DFT, which in a few left the potential's cell as it was.", "In our tests the cohesive energies of 22 transition metals missed by 0.4 eV per atom on average, and a compound carries its elements' errors in proportion.", "Our list of phases has no other structure of this formula, so none was compared.", "The gap in r²SCAN is typically 20 to 30% too narrow, by our tests."], "values": {"formation_energy_eV_per_atom": -1.901, "energy_above_hull_meV_per_atom": 44, "cohesive_energy_eV_per_atom": 4.73, "band_gap_eV": 2.88, "gap_is_direct": false, "least_direct_gap_eV": 3.01, "density_g_per_cm3": 5.59, "volume_Å3_per_atom": 11.12, "magnetic_order": "none", "formation_energy_with_spin_orbit_eV_per_atom": -1.893, "band_gap_with_spin_orbit_eV": 2.88, "least_direct_gap_with_spin_orbit_eV": 3.01, "dimensions_of_bonding": 3, "is_polar": false, "nearest_neighbours_Å": {"Te–O": 1.93, "Ti–O": 1.96, "Zn–O": 2.16}, "neighbours": {"Zn": "6 O at 2.16 Å [ZnO₆ octahedron]", "Ti": "6 O at 1.96 Å [TiO₆ octahedron, angles 81 to 94°]", "Te": "6 O at 1.93 Å [TeO₆ octahedron, angles 83 to 93°]", "O": "1 Te at 1.93 Å, 1 Ti at 1.96 Å and 1 Zn at 2.16 Å"}, "shortest_distances_of_other_pairs_Å": {"Zn–Ti": 3.69}, "lowest_mixture_of_other_formulas": [{"formula": "ZnTeO4", "space_group": "Pbcn", "share_of_atoms": 0.667, "formation_energy_eV_per_atom": -1.255, "structure_is_by_analogy": true}, {"formula": "TiO2", "space_group": "I4_1/amd", "share_of_atoms": 0.333, "formation_energy_eV_per_atom": -3.326, "structure_is_from": "the Materials Project"}], "energy_above_that_mixture_meV_per_atom": 44}, "structure": {"cell": {"a": 5.08, "c": 8.959}, "sites": [["Zn", "2b", 0, 0, 0], ["Ti", "2c", "1/3", "2/3", 0.25], ["Te", "2d", "2/3", "1/3", 0.25], ["O", "12i", 0.0056, 0.3578, 0.6334]], "relaxed_in": "r²SCAN", "before_relaxation": {"source": "a calculated one from the Alexandria database", "space_group": "P-31c", "cell": {"a": 5.144, "c": 9.119}, "sites": [["Zn", "2b", 0, 0, 0], ["Ti", "2c", "1/3", "2/3", 0.25], ["Te", "2d", "2/3", "1/3", 0.25], ["O", "12i", 0.0043, 0.3583, 0.634]]}}, "notes_on_the_results": {"notes": ["Through its 6 O, Zn shares corners with 6 Ti and 6 Te. Through its 6 O, Ti shares edges with 3 Te, and corners with 6 Zn. Through its 6 O, Te shares edges with 3 Ti, and corners with 6 Zn.", "The formation energy is relative to hcp Zn, ω-Ti (lower in r²SCAN than its usual form), trigonal Te and O₂ molecules.", "The TiO₂ in the mixture lies 14 meV per atom below its usual form, which is in space group P4_2/mnm (COD 9001681).", "No moments survive from a start with parallel spins.", "The band gap is indirect, from a point near k = (0.37, 0, 0) to Γ. The least direct gap lies at Γ. Here k is in the reciprocal axes of the conventional cell."]}, "run_times": {"relaxation_and_ground_state": ["The learned potential PET-MAD, first guess at the structure, which DFT may not use (18 atoms): 15 s on 4 vCPUs (AMD EPYC).", "r²SCAN single point, 3 runs (18 atoms): from 7 s (48 k-points) to 15 s (320 k-points) on 4 vCPUs (AMD EPYC), summing to 34 s.", "r²SCAN relaxation (18 atoms, 48 k-points, 6 steps): 14 s on 4 vCPUs (AMD EPYC).", "r²SCAN single point with band energies, 2 runs (18 atoms, 48 k-points): 12 s (bands at 27 k-points) and 16 s (bands at 51 k-points) on 4 vCPUs (AMD EPYC).", "r²SCAN+SOC single point with band energies (18 atoms, 48 k-points, bands at 10 k-points): 12 s on 16 vCPUs (AMD EPYC).", "Together these used 9.3 vCPU-minutes."]}}